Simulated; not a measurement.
{"conductor": "Os (hcp)", "boundary": "(20-23)[1-210] symmetric tilt boundary", "disorientation_deg": 79, "series": ["The resistance of grain boundaries in Os (hcp): symmetric tilt about [1-210]", "The resistance of grain boundaries in Os (hcp): twins by 180° about the boundary's normal", "The resistance of the (20-23)[1-210] symmetric tilt boundary in hcp conductors"], "method": "Landauer transmission at zero bias between two semi-infinite perfect crystals, from plane-wave PAW DFT in our DFT code, in r²SCAN, PBEsol, LAK (the meta-GGA of Lebeda, Aschebrock and Kümmel) and PBEsol+SOC (with spin–orbit coupling), all on one structure. The junction's potential comes from a slab of 102 atoms, with about 15 Å or more of each crystal, k-points that span 38 Å or more, a Gaussian smearing of 0.1 eV and no search for lower electronic states. Each crystal's potential comes from a bulk run of its own. The plane waves fade out smoothly around 540 eV in r²SCAN, 330 eV in PBEsol, 570 eV in LAK and 330 eV in PBEsol+SOC. The conductance per area, G, is averaged over the electrons' energies at 300 K, with the atoms at rest, and is summed over 630 inequivalent k-points in r²SCAN, which the program refined. With G₁ and G₂ the perfect crystals' ballistic conductances, the specific resistance is 1/G − (1/G₁ + 1/G₂)/2, a formula that takes the arriving electrons' directions to be randomised. 1 fΩ m² is 10⁻¹⁵ Ω m². In r²SCAN, PBEsol, LAK and PBEsol+SOC we left out the program's second self-consistent run, at 300 K and on refined k-points.", "structure_found_by": "The clean boundary is flat, ordered and at 0 K. 748 trials on interatomic potentials, ranked by the learned potential PET-MAD, proposed its forms. r²SCAN relaxed the best in a periodic bicrystal, whose boundaries are about 12 Å apart, and this is the lowest that ended soundly, or the simplest that ties with it. It was then set between two perfect crystals at r²SCAN's lattice, which were held at the offset of that bicrystal's grains, and r²SCAN relaxed the 18 Å between them again, in a slab with about 7 Å or more of each.", "tests": "On 15 ordered grain boundaries in 11 conductors, 25 Å of each crystal in the slab changed the resistance by at most 0.5%. Relaxing a region about 10 Å thicker around each of those boundaries changed its resistance by at most 2%. As a second code, SIESTA with TBtrans repeated 200 of our smaller ordered boundaries in PBEsol, on the same structures and by the same formula. Of those, 95 had a guest, and 183 were drawn at random. It gave no result on 2 more. Our DFT code's whole resistance differed from SIESTA's by a median 1.3%, and by at most 20%.", "lab_check": "This method missed its lab check. As a share of what measured polycrystals show for each boundary crossed, which is itself uncertain by up to twofold, the median resistance of clean coincidence boundaries was about 90% in Al, 20% in Cu and 20% in Ni. Against less certain measurements it was about 50% in Au and 80% in Mo. Aluminium's coherent twin resisted 9 times as much as in its one measurement, in each of two programs. Earlier studies by this method missed too, as real boundaries in bulk metals resisted more than the calculated ones.", "doubts": ["Some of these results are doubtful; see the notes after them."], "results": {"r²SCAN": {"specific_resistance_fOhm_m2": 0.746, "conductance_per_fOhm_m2": 0.6878, "perfect_crystal's_ballistic_conductance_per_fOhm_m2": 1.41, "percent_of_channels_reflected": 51.3, "program's_estimate_of_the_k_sum's_error_in_the_conductance_percent": 0.6}, "PBEsol": {"specific_resistance_fOhm_m2": 0.734, "conductance_per_fOhm_m2": 0.696, "perfect_crystal's_ballistic_conductance_per_fOhm_m2": 1.42, "percent_of_channels_reflected": 51.1, "program's_estimate_of_the_k_sum's_error_in_the_conductance_percent": 0.6}, "LAK": {"specific_resistance_fOhm_m2": 0.803, "conductance_per_fOhm_m2": 0.654, "perfect_crystal's_ballistic_conductance_per_fOhm_m2": 1.38, "percent_of_channels_reflected": 52.5, "program's_estimate_of_the_k_sum's_error_in_the_conductance_percent": 0.6}, "PBEsol+SOC": {"specific_resistance_fOhm_m2": 0.798, "conductance_per_fOhm_m2": 0.6517, "perfect_crystal's_ballistic_conductance_per_fOhm_m2": 1.36, "percent_of_channels_reflected": 52.0, "program's_estimate_of_the_k_sum's_error_in_the_conductance_percent": 0.7}}, "range_across_methods_as_percent_of_their_mean": 9.0, "resistivity_that_one_such_boundary_across_a_line_every_10_nm_would_add_uOhm_cm": {"r²SCAN": 7.46, "PBEsol": 7.34, "LAK": 8.03, "PBEsol+SOC": 7.98}, "copper_calculated_likewise": {"boundary": "Σ5 (210)[001] symmetric tilt boundary", "specific_resistance_fOhm_m2": {"r²SCAN": 0.142, "PBEsol": 0.14, "LAK": 0.146}, "this_boundary's_over_that": {"r²SCAN": 5.3, "PBEsol": 5.2, "LAK": 5.5}}, "the_boundary": {"about": "In r²SCAN, for the clean boundary in the periodic bicrystal. A bond joins atoms within 3.28 Å. An atom is disturbed if its neighbours lie, as a root mean square, over a tenth of the shortest bond from their places in either grain.", "lattice_constants_A": [2.738, 2.738, 4.318], "energy_J_m2": 2.248, "excess_volume_A3_per_A2": 0.31, "repeat's_area_A2": 30.6, "the_boundary's_plane_is": "a mirror", "disturbed_atoms_per_nm2": 26.1, "net_bonds_missing_per_nm2": 19.6, "shortest_distances_A": {"bicrystal": {"Os–Os": 2.35}, "bulk": {"Os–Os": 2.68}}}, "its_electrons": {"method": "r²SCAN", "percent_reflected_at_0.15_eV_below_the_Fermi_level_at_it_and_0.15_eV_above": [51, 51, 51], "least_and_most_Bader_charge_e": {"between_the_crystals": {"Os": [-0.03, 0.04]}, "in_the_lower_crystal": {"Os": 0.0}}}, "structure": {"repeat_in_the_plane_A": [[2.738, 0.0, 0.0], [1.369, 11.1878, 0.0]], "lower_crystal": {"fills_the_heights_below_A": 3.356, "vectors_A": [[-2.738, 0.0, 0.0], [1.369, -11.1878, 0.0], [1.369, -4.8401, 0.9151]], "atoms_A": [["Os", 0.0, 4.51, 6.482], ["Os", 1.369, 6.678, 5.72]]}, "atoms_between_A": [["Os", 2.738, 7.838, 3.746], ["Os", 2.738, 5.182, 3.884], ["Os", 1.369, 3.003, 4.649], ["Os", 1.369, 0.326, 4.803], ["Os", 1.369, 9.348, 5.57], ["Os", 1.369, 6.681, 5.741], ["Os", 2.738, 4.515, 6.479], ["Os", 2.738, 1.837, 6.618], ["Os", 2.738, 10.848, 7.381], ["Os", 2.738, 8.147, 7.57], ["Os", 1.369, 6.015, 8.365], ["Os", 1.369, 3.389, 8.425], ["Os", 2.738, 1.23, 9.181], ["Os", 1.369, 9.674, 9.385], ["Os", 2.738, 7.531, 10.232], ["Os", 2.738, 4.849, 10.346], ["Os", 2.738, 11.146, 10.995], ["Os", 1.369, 2.671, 11.031], ["Os", 1.369, 6.368, 12.202], ["Os", 1.369, 9.017, 12.202], ["Os", 1.369, 2.671, 13.374], ["Os", 2.738, 11.146, 13.41], ["Os", 2.738, 4.849, 14.059], ["Os", 2.738, 7.531, 14.173], ["Os", 1.369, 9.674, 15.02], ["Os", 2.738, 1.23, 15.223], ["Os", 1.369, 3.389, 15.979], ["Os", 1.369, 6.015, 16.039], ["Os", 2.738, 8.147, 16.835], ["Os", 2.738, 10.848, 17.024], ["Os", 2.738, 1.837, 17.786], ["Os", 2.738, 4.515, 17.925], ["Os", 1.369, 6.681, 18.663], ["Os", 1.369, 9.348, 18.835], ["Os", 1.369, 0.326, 19.601], ["Os", 1.369, 3.003, 19.756], ["Os", 2.738, 5.182, 20.521], ["Os", 2.738, 7.838, 20.659]], "upper_crystal": {"fills_the_heights_above_A": 21.049, "vectors_A": [[2.738, 0.0, 0.0], [-1.369, 11.1878, 0.0], [-1.369, 4.8401, 0.9151]], "atoms_A": [["Os", 4.107, 6.678, 18.685], ["Os", 2.738, 4.51, 17.922]]}}, "notes_on_the_results": {"doubts": ["In the transmission's longer slab r²SCAN leaves a force of 0.10 eV/Å on a relaxed atom."]}, "run_times": ["r²SCAN relaxation between two leads, in our DFT code (70 atoms): 84 s on 32 vCPUs (Intel Xeon).", "r²SCAN transmission in our DFT code (102 atoms): 571 s on 32 vCPUs (AMD EPYC).", "PBEsol transmission in our DFT code (102 atoms): 500 s on 32 vCPUs (AMD EPYC).", "LAK transmission in our DFT code (102 atoms): 1,514 s on 32 vCPUs (Intel Xeon).", "PBEsol+SOC transmission in our DFT code (102 atoms): 243 s on one H100."]}